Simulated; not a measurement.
{"formula": "HfS2", "space_group": "P-3m1", "property": "point defect", "of": {"defect": "O on S's site"}, "method": {"name": "DD-RSH-CAM supercell at one k-point, with the atoms held where r²SCAN+rVV10 left them after a search in PBEsol, and corrected for its size", "program": "VASP 6.6.1, with our DFT code for the band gap and the permittivities, and pydefect 0.10.1 for the correction", "known_error": "This sort of defect wasn't checked systematically, but donors' levels deeper than 0.1 eV were 0.4 eV from measured ones on average, and anion vacancies' 0.2 eV."}, "notes": ["Charges from +2 to −2 were calculated, in a supercell of 54 atoms whose images lie 10.9 Å apart. There, at one mean-value k-point, away from Γ, VASP relaxed 15 defect structures with PBEsol, and then, with r²SCAN+rVV10, the best at each charge that the defect held. A relaxation stops, often at its first step in the second functional, once it is predicted to gain under 4 meV more in the first or 8 meV in the second, and that gain is counted. One that runs out of steps may have up to 50 meV left. The size correction (after Kumagai and Oba) uses a static permittivity of 5 to 36 by axis.", "An electron that might trap itself beside it wasn't sought. Only the nearest neighbours are listed, so longer bonds may be left out.", "The remaining notes are on the crystal's structure and ground state.", "A crystal with this formula and space group has been made, but this one began from another, predicted structure, and needn't have the same arrangement of atoms.", "The gap in r²SCAN+rVV10 is typically 20 to 30% too narrow, by our tests."], "caution": "The crystal's structure or ground state is in some doubt; see the notes after the results.", "values": {"host_band_gap_eV": 2.08, "stable_charges": [0], "transition_levels": []}, "structure": {"cell": {"a": 3.63, "c": 5.88}, "sites": [["Hf", "1a", 0, 0, 0], ["S", "2d", "1/3", "2/3", 0.2446]], "relaxed_in": "r²SCAN+rVV10", "starting_structure": "a guess, made by putting other elements into another crystal's structure, and relaxing or resizing it with learned potentials"}, "ground_state": {"method": "r²SCAN+rVV10", "program": "our DFT code", "energy_above_hull_meV_per_atom": 0, "magnetic_order": "none"}, "notes_on_the_results": {"notes": ["VASP then ran DD-RSH-CAM on one of the defect's structures and on the perfect cell, with the atoms held. Those are the states that were stable in r²SCAN or might become so, and the hybrid hasn't tested any other charge. The valence-band top is the perfect cell's highest level, moved by r²SCAN's step from its k-point to the true top, and the gap of 2.1 eV is DD-RSH-CAM's by our DFT code. These values leave out spin–orbit coupling, which hardly changes the ground state's gap. DD-RSH-CAM's share of exact exchange falls from 100% at short range to 13% at long range, which is the inverse of the crystal's electronic permittivity, and is half way between at 0.4 Å. Where a band edge is made of d levels whose shell isn't full, DD-RSH-CAM's gap can be far too wide: by 1 to 3 eV in the monoxides from MnO to NiO (Liu et al., 2020, J. Phys.: Condens. Matter 32, 015502). In our tests it is 0.7 eV too wide in TiO₂, whose shell is empty, and in LiCoO₂, whose cobalt has no moment, it is 6.5 eV where HSE06 gives 4.2.", "The defect is neutral at every Fermi level, with no level found in the gap. No positive state was found to be stable in the gap. No negative state was found to be stable in the gap.", "Counting from the valence-band top, the study from r²SCAN+rVV10's energies, in HSE06's gap of 1.9 eV, has no level in the gap.", "At a charge of 0, it has 3 Hf at 2.10 Å, where S had 3 Hf at 2.54 Å, and lies 0.7 Å off the site.", "The remaining notes are on the crystal's structure and ground state.", "The crystal's relaxation began in space group P-3m1 with 9 atoms in the primitive cell, and ended within 0.03 Å of a smaller cell in that group.", "Only estimates put some other structures of this formula higher, so one may still be lower. They rest on stored DFT results in our DFT code's r²SCAN, shifted by a fit to the scale of our DFT code's r²SCAN+rVV10. Only the shift depends on structures that a learned potential relaxed."]}, "run_times": {"this_property": ["Our DFT code, r²SCAN DFPT permittivity and Born charges with their ground state (3 atoms, 288 k-points, further k-points of its own for the field's response): 17 s on 4 vCPUs (AMD EPYC).", "Our DFT code, RPA@r²SCAN dielectric matrix at one q-point with its ground state (3 atoms, 9 k-points, 602 empty bands, 150 eV screening cutoff): 5 s on 4 vCPUs (AMD EPYC).", "Our DFT code, DD-RSH-CAM single point (3 atoms, 288 k-points): 20 s on 16 vCPUs (AMD EPYC).", "Our DFT code, DD-RSH-CAM's screened stand-in single point with band energies (3 atoms, 288 k-points, bands at 5 k-points): 48 s on 16 vCPUs (AMD EPYC).", "Our DFT code, r²SCAN single point, 2 runs (3 atoms): 4 s (196 k-points) and 5 s (700 k-points) on 4 vCPUs (AMD EPYC).", "Our DFT code, r²SCAN single point with band energies, 3 runs (3 atoms): from 6 s (196 k-points, bands at 119 k-points) to 6 s (320 k-points, bands at 4 k-points) on 4 vCPUs (AMD EPYC), summing to 18 s.", "Our DFT code, HSE06 single point with band energies (3 atoms, 288 k-points, bands at 4 k-points): 49 s on 16 vCPUs (Intel Xeon).", "Our DFT code, r²SCAN DFPT Γ-point phonons, permittivity and Born charges with their ground state (3 atoms, 288 k-points, further k-points of its own for the field's response): 27 s on 4 vCPUs (AMD EPYC).", "pydefect, finite-size charge corrections, 17 runs: 2 to 4 s each on 4 vCPUs, summing to 46 s.", "Its runs, timed or not, include those on the perfect crystal, and the semilocal search for the defect's structures."]}}